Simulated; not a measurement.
{"formula": "C5H4BrClCuN", "space_group": "P2_1/c", "property": "electric field gradients and quadrupole couplings", "method": {"name": "r²SCAN+rVV10", "program": "dft", "known_error": "In our tests on 74 crystals, 83 quadrupole couplings of various elements lay typically 10% from the measured ones, and within 25% four times in five, though small ones can be far off."}, "notes": ["The gradients are for atoms at rest. Vzz is the tensor's principal value of largest size. A coupling is the size of eQVzz/h, for the isotope's tabulated quadrupole moment Q (Stone, IAEA, INDC(NDS)-0833, 2021). A site's number counts its element's sites in the structure's order.", "Our tests had no ²H, and no ¹⁴N in a molecule. Where water or a CH₃, NH₃ or NH₄ group turns, a measured coupling is an average, and can be far smaller.", "The remaining notes are on the crystal's structure and ground state.", "r²SCAN binds monovalent Cu in halides too weakly against divalent Cu and the metal, by 0.3 to 0.5 eV for each Cu atom in our tests against measurement. So it makes the real CuCl, CuBr and CuI unstable, and halides with less Cu too stable.", "r²SCAN+rVV10 puts Cu's and Ag's filled d levels too high, so such a compound's gap is typically 0.6 to 1.1 eV too narrow, and can close."], "caution": "Some of these results are doubtful; see the notes after them.", "structure": {"cell": {"a": 8.698, "b": 3.774, "c": 20.708, "beta": 102.28}, "sites": [["N", "4e", 0.1947, 0.0638, 0.1591], ["H", "4e", 0.0419, 0.6547, 0.5783], ["H", "4e", 0.3635, 0.2724, 0.2346], ["H", "4e", 0.4154, 0.6888, 0.3241], ["H", "4e", 0.472, 0.0913, 0.9357], ["Cu", "4e", 0.026, 0.136, 0.2092], ["C", "4e", 0.1631, 0.5812, 0.5986], ["C", "4e", 0.2803, 0.6378, 0.5636], ["C", "4e", 0.344, 0.1567, 0.1856], ["C", "4e", 0.4348, 0.9545, 0.0907], ["C", "4e", 0.4659, 0.1071, 0.1531], ["Br", "4e", 0.1583, 0.1249, 0.3277], ["Cl", "4e", 0.2305, 0.68, 0.9852]], "relaxed_in": "r²SCAN+rVV10", "starting_structure": "a measured one from the Crystallography Open Database"}, "values": {"sites": {"N": {"Vzz_1e21_V_per_m2": -7.08, "asymmetry": 0.25, "isotope": "14N", "quadrupole_coupling_size_MHz": 3.5, "highest_NQR_line_MHz": 2.84}, "H1": {"Vzz_1e21_V_per_m2": 2.77, "asymmetry": 0.09, "isotope": "2H", "quadrupole_coupling_size_MHz": 0.191, "highest_NQR_line_MHz": 0.148}, "H2": {"Vzz_1e21_V_per_m2": 2.8, "asymmetry": 0.08, "isotope": "2H", "quadrupole_coupling_size_MHz": 0.194, "highest_NQR_line_MHz": 0.149}, "H3": {"Vzz_1e21_V_per_m2": 2.78, "asymmetry": 0.06, "isotope": "2H", "quadrupole_coupling_size_MHz": 0.192, "highest_NQR_line_MHz": 0.147}, "H4": {"Vzz_1e21_V_per_m2": 2.83, "asymmetry": 0.05, "isotope": "2H", "quadrupole_coupling_size_MHz": 0.196, "highest_NQR_line_MHz": 0.149}, "Cu": {"Vzz_1e21_V_per_m2": -5.44, "asymmetry": 0.5, "Vzz_axis": "towards a neighbouring N", "isotope": "63Cu", "quadrupole_coupling_size_MHz": 28.9, "highest_NQR_line_MHz": 15.1}, "C1": {"Vzz_1e21_V_per_m2": 2.41, "asymmetry": 0.93}, "C2": {"Vzz_1e21_V_per_m2": -3.42, "asymmetry": 0.52}, "C3": {"Vzz_1e21_V_per_m2": 2.62, "asymmetry": 0.98}, "C4": {"Vzz_1e21_V_per_m2": 3.24, "asymmetry": 0.18}, "C5": {"Vzz_1e21_V_per_m2": 3.2, "asymmetry": 0.1}, "Br": {"Vzz_1e21_V_per_m2": -16.3, "asymmetry": 0.97, "isotope": "79Br", "quadrupole_coupling_size_MHz": 122, "highest_NQR_line_MHz": 70.0}, "Cl": {"Vzz_1e21_V_per_m2": 35.6, "asymmetry": 0.09, "isotope": "35Cl", "quadrupole_coupling_size_MHz": 70.3, "highest_NQR_line_MHz": 35.2}}}, "ground_state": {"method": "r²SCAN+rVV10", "program": "dft", "energy_above_hull_meV_per_atom": 286, "magnetic_order": "none"}, "notes_on_the_results": {"notes": ["By Löwdin's projections, Cu's d orbitals hold 9.84 electrons, and dxy + dx²−y² − (dxz + dyz)/2 − dz² is +0.02, with z along the axis of Vzz. These counts move charge from anions to cations, so they compare only between sites with like neighbours, and to about 0.03 electron. A positive imbalance makes Vzz more positive, but uneven p orbitals, which aren't counted, often outweigh it.", "Where the asymmetry is near 1, Vzz's sign and axis say little.", "The remaining notes are on the crystal's structure and ground state.", "Its volume ends 6% smaller than in the measured structure from which it began. The calculation leaves out thermal and zero-point expansion."]}, "run_times": {"this_property": ["r²SCAN+rVV10 single point with electric field gradients (52 atoms, 64 k-points): 27 s on 16 vCPUs (AMD EPYC).", "r²SCAN+rVV10 single point (52 atoms, 64 k-points): 39 s on 16 vCPUs (AMD EPYC).", "Together these used 18 vCPU-minutes."]}}